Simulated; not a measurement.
{"formula": "CuSnP2", "space_group": "I-42d", "property": "Mössbauer parameters", "of": {"nucleus": "119Sn"}, "method": {"name": "r²SCAN", "program": "dft", "known_error": "In our tests its isomer shifts missed 27 measured ones by 0.12 mm/s on average, and its splittings were typically a quarter off, and too large for tin(II)."}, "notes": ["The parameters are for atoms at rest. Velocities are for the γ ray of 23.87 keV. The splitting has the sign of eQVzz, for the excited level's tabulated quadrupole moment Q of −132 mb (Stone, IAEA, INDC(NDS)-0833, 2021).", "The isomer shift is against CaSnO₃ or SnO₂, from the density at the nucleus by a straight line that is fitted to the measured shifts of 27 sites. How well it ranks similar crystals hasn't been tested.", "Spin–orbit coupling is left out, which can move the gradients at and beside Sn. In our tests it moved some heavy elements' by next to nothing, and Bi's in Bi₂Se₃ by over half.", "The remaining notes are on the crystal's structure and ground state.", "r²SCAN puts grey tin, the reference for Sn, about 0.1 eV per atom too far below white tin, the metal (against the real difference in Mehl et al., arXiv:2010.07168). So a metal's formation energy can be about 0.1 eV too high for each Sn atom, as our fit to measured intermetallics also finds, with a wide scatter. That changes its energy above the hull only where elemental Sn is a competing phase."], "structure": {"cell": {"a": 5.498, "c": 11.142}, "sites": [["Cu", "4a", 0, 0, 0], ["Sn", "4b", 0, 0, 0.5], ["P", "8d", 0.2068, 0.25, 0.125]], "relaxed_in": "r²SCAN", "starting_structure": "a calculated one from the Alexandria database"}, "values": {"sites": {"Sn": {"isomer_shift_mm_per_s": 1.81, "quadrupole_splitting_mm_per_s": -0.02, "Vzz_1e21_V_per_m2": 0.26, "asymmetry": 0, "Vzz_axis": "along c"}}}, "ground_state": {"method": "r²SCAN", "program": "dft", "energy_above_hull_meV_per_atom": 85, "magnetic_order": "none"}, "notes_on_the_results": {"notes": ["By Löwdin's projections, Sn's valence shell holds 1.30 s and 2.21 p electrons, of which the p orbital along the axis of Vzz holds 0.74 electrons, and the two across it 0.73 each on average. These counts move charge from anions to cations, so they compare only between sites with like neighbours, and to about 0.03 electron. In our tests an imbalance of under 0.2 electron followed the gradient poorly. In a few test crystals an s electron was worth about +3.6 mm/s of shift, and a p electron −0.4."]}, "run_times": {"this_property": ["r²SCAN single point with electric field gradients (8 atoms, 15×15×15 k-mesh): 21 s on 16 vCPUs (AMD EPYC).", "r²SCAN single point with electric field gradients (8 atoms, 1,024 k-points): 24 s on 4 vCPUs (AMD EPYC).", "r²SCAN single point (8 atoms, 600 k-points): 22 s on 4 vCPUs (AMD EPYC).", "Together these used 8.7 vCPU-minutes."]}}